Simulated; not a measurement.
{"step": "HCOOH* → COOH* + H*", "covered_by": "hfac*, 3 in the cell, or 1.6 a nm²", "abbreviations": {"hfac": "hexafluoroacetylacetonate, C5HO2F6"}, "face": "Ir(211)", "about": "Part of a network of reactions for the thermal atomic layer deposition of Ir on itself. The slab was cut from the crystal at rev-vdW-DF2's lattice (a = 3.859 Å), and is 8.5 Å thick, with its lowest 50% of atoms held. It has (111) terraces three atoms wide, between (100) steps. In rev-vdW-DF2's tests of this slab with Cl, CO and an adatom, a finer k-mesh than the energies' moved an energy of adsorption by up to 0.008 eV (0.4%), a wider cell (where the site was the same) by 0.009 eV (0.5%), and more held layers by 0.02 eV (1.2%), where the percentages are of those energies' mean size.", "method": "Plane-wave PAW DFT in our DFT code. rev-vdW-DF2 made the structures and vibrations, from starts that learned potentials proposed, and r²SCAN+rVV10, optB88-vdW and RPBE are single points on those structures. optB88-vdW is close kin to rev-vdW-DF2, so their agreement shows little. RPBE has no dispersion, so it binds large fragments too weakly, to the slab and to each other. A star marks what is adsorbed. Energies are electronic, with no zero-point energy unless they say so. PET-MAD ran with D3 dispersion. The slab is Ir120, with its lowest 60 atoms held, in a cell of 1.82 nm² by 27.5 Å, with a dipole correction. Its k-mesh is 2×2 shifted for structures and 2×2 shifted for energies, which are extrapolated from a Gaussian smearing of 0.2 eV. Each energy had a search for lower electronic states. rev-vdW-DF2's also tested for a magnet, and the other methods have spin only where it found one. In a bond or a structure the slab's atoms are marked (s) and the layer's (l), and z is from the slab's highest atom under the layer alone. Atoms count as bonded within 1.22 times the sum of their covalent radii plus 0.1 Å, and hollows of different stacking aren't told apart. Wavenumbers are with the slab held still, so by the reduced mass the stretch of a bond to one of its atoms is too low, by up to about half where that atom is much the lighter. The layer is held still too, so the stretch of a heavy atom's bond to one of its light atoms can be several times too low. The layer's copies are spectators, and whatever the equation names is added to them. Every structure has that same count, which stay whole on the slab but are arranged anew, and its energy is taken against the layer alone, as its own search arranged it, which needn't be the lowest way. What is added can squeeze the spectators into the rest of a small cell, which can cost more than on a wide face at this coverage. Only a metal atom that is added, bare or in a complex, may bond to spectators, and not if one of its ligands is their like. Any other bond to one counts as another species, and so as another step. Whether such a layer would form, or last at a process's temperature, isn't tested here. Each reactant and product is at its lowest found, in a cell of its own with the whole layer.", "the_layer_alone_in_rev-vdW-DF2": {"copies_by_their_bonds": {"C to 1 Ir (×2); O to 1 Ir (×2)": 2, "C to 1 Ir (×2); O to 1 Ir": 1}}, "search": "The learned potential PET-MAD began 18 scans and 40 guesses with the bonds half made, tried tops in 112 further arrangements of the spectators, and refined the lowest. DFT tried 1 of its lowest paths, and a lower one may exist. Moves between sites, of the spectators too, are taken to be faster than the step.", "known_errors": ["Against 15 barriers of small molecules on Ru, Rh, Ir and NiAl, derived from measurements (three are those of functionals that match molecular beams, one of them RPBE), the mean absolute error was 0.41 eV (46% of the mean size) in rev-vdW-DF2, 0.50 (55%) in r²SCAN+rVV10, 0.35 (39%) in optB88-vdW and 0.16 (18%) in RPBE. On average rev-vdW-DF2 put the 7 from the gas 0.56 eV (77%) too low, the 5 splittings on the surface 0.29 eV (31%) too low and the 3 recombinations 0.28 eV (22%) too high. In rev-vdW-DF2, 29 differences between them of over 0.2 eV (0.87 on average) were 58% off, and 86% had the right sign. So rev-vdW-DF2 missed our pass mark (0.2 eV and 25%, with differences under 50% off and 85% right in sign). RPBE met it. Trends between faces are barely tested. No measured case had a halogen, a precursor or a large ligand, or was on Mo or a silicide.", "That check is of clean faces. Among spectators only two values were checked, water's binding among O on Ru and CO's barrier to burning among O on Rh (with 0.44 of a layer, against the measured 0.5), and the mean absolute error was 0.18 eV (20% of the mean size) in rev-vdW-DF2, 0.33 (37%) in r²SCAN+rVV10, 0.18 (21%) in optB88-vdW and 0.27 (30%) in RPBE. These are too few for a pass.", "A lower arrangement may exist. A fragment that is no step's reactant has seldom had such a start.", "Of 161 random states and tops on covered faces, a search twice as long from another seed found one lower by over 0.1 eV for 29 (18%), by 1.12 eV at most, and only a higher one for 25. It found one for 1 of the 2 that had none.", "In 14 random cases with no spin in the narrower cells, VASP's r²SCAN+rVV10 gave the saddles' heights over their two ends within 0.008 eV of this program's on average (1.0% of their mean size), and 0.04 eV at worst."], "outcome": "On the lowest proposed path DFT couldn't converge this step's saddle, so the barrier is only an estimate, which may be too high or too low. The top is no stationary point: DFT relaxed it with its reacting coordinates held where PET-MAD's path was highest, and with springs on any other bond within the adsorbate that was about to part. ", "top_above_the_reactants_eV": {"clean": {"rev-vdW-DF2": 0.1, "r²SCAN+rVV10": 0.06, "optB88-vdW": 0.16, "RPBE": 0.21}}, "top_above_the_free_molecule_eV": {"clean": {"rev-vdW-DF2": -1.01, "r²SCAN+rVV10": -1.28, "optB88-vdW": -0.97, "RPBE": -0.27}}, "top_above_the_products_eV": {"clean": {"rev-vdW-DF2": 1.12, "r²SCAN+rVV10": 1.23, "optB88-vdW": 1.1, "RPBE": 1.19}}, "reaction_energy_eV": {"covered": {"rev-vdW-DF2": -0.79, "r²SCAN+rVV10": -0.91, "optB88-vdW": -0.76, "RPBE": -0.8, "range": "0.15 eV, 18% of their mean size (0.15 eV without RPBE)", "signs": "agree"}, "clean": {"rev-vdW-DF2": -1.01, "r²SCAN+rVV10": -1.17, "optB88-vdW": -0.94, "RPBE": -0.99}}, "in_rev-vdW-DF2": {"apart": {"HCOOH*": "O to 1 Ir", "H*": "H to 2 Ir", "COOH*": "O to 1 Ir; C to 1 Ir"}, "at_the_top": {"bonds_to_the_slab_Å": {"O1–Ir(s)": [2.11, 2.35], "C2–Ir(s)": [2.18]}, "own_bonds_Å": {"O1–C2": 1.34, "C2–H3": 1.09, "C2–O4": 1.35, "O4–H5": 0.99}, "bader_charge_e": -0.22, "bader_charges_e": {"O1": -0.97, "C2": 1.13, "H3": 0.12, "O4": -1.07, "H5": 0.56}, "work_function_eV": {"the_layer_alone": 5.92, "with_it": 5.85}, "wavenumbers_cm-1": "47i 83 96 197 295 352 462 564 837 1042 1190 1242 1347 3057 3414", "to_the_nearest_spectators_Å": ["H3–F(l) 2.71", "H3–O(l) 2.87", "O4–F(l) 3.31"]}}, "notes": ["Some of the clean face's values are from a cell of another width.", "On the clean face, the saddle's mode hardly changes the reacting C–H distance, so it's mainly another motion, such as a turn, a slide or an approach to the slab."], "doubts": ["The barrier to getting through the layer from the gas has no estimate here, and may be what limits this step."], "run_times": ["a search for a fragment's layers with the learned potential PET-MAD (218 atoms): 7,757 s on 16 vCPUs (AMD EPYC).", "anneals by molecular dynamics, and relaxations with a learned potential, and not DFT (162 atoms): 133 s on one shared H100.", "relaxations with a learned potential, and not DFT (162 atoms): 2 s on one shared H100.", "rev-vdW-DF2 relaxation of a slab in our DFT code, 4 runs (162 atoms): 438 to 728 s each on 16 vCPUs (AMD EPYC).", "rev-vdW-DF2 single point on a slab in our DFT code, with a search for lower electronic states, 4 runs (162 to 167 atoms): 148 to 1,115 s each on 16 vCPUs (AMD EPYC, Intel Xeon).", "a search for a fragment's poses with the learned potential PET-MAD (125 atoms): 1,403 s on 16 vCPUs (Intel Xeon).", "a search for a step's saddles with the learned potential PET-MAD, 2 runs (125 to 167 atoms): 1,599 to 5,009 s each on 16 vCPUs (AMD EPYC).", "a search for a fragment's poses among spectators with the learned potential PET-MAD (167 atoms): 1,194 s on 16 vCPUs (AMD EPYC).", "rev-vdW-DF2 search for a saddle and its ends in our DFT code, with the learned potential PET-MAD choosing the steps (167 atoms): 9,433 s on 16 vCPUs (Intel Xeon).", "r²SCAN+rVV10 single point on a slab in our DFT code, with a search for lower electronic states, 2 runs (162 to 167 atoms): 319 to 728 s each on 16 vCPUs (AMD EPYC, Intel Xeon).", "optB88-vdW single point on a slab in our DFT code, with a search for lower electronic states, 2 runs (162 to 167 atoms): 113 to 118 s each on 16 vCPUs (AMD EPYC).", "RPBE single point on a slab in our DFT code, with a search for lower electronic states, 2 runs (162 to 167 atoms): 130 to 137 s each on 16 vCPUs (AMD EPYC, Intel Xeon).", "rev-vdW-DF2 force constants of an adsorbate by finite differences in our DFT code (167 atoms): 2,187 s on 16 vCPUs (Intel Xeon)."]}